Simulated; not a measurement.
{"formula": "CoNi5Ir6", "space_group": "Immm", "property": "electric field gradients and quadrupole couplings", "method": {"name": "r²SCAN", "program": "our DFT code", "known_error": "These runs use our DFT code's usual PAW data, as the ground state did."}, "notes": ["The gradients are for atoms at rest. Vzz is the tensor's principal value of largest size. A coupling is the size of eQVzz/h, for the isotope's tabulated quadrupole moment Q (Stone, IAEA, INDC(NDS)-0833, 2021). A site's number counts its element's sites in the structure's order.", "Spin–orbit coupling is left out, which can move the gradients at and beside Ir. In our tests it moved some heavy elements' by next to nothing, and Bi's in Bi₂Se₃ by over half.", "The gradients are those of the magnetic state, whose order, uneven filling of the orbitals or slight distortion can give a site a gradient or an asymmetry that the structure's symmetry forbids. Where it makes a site's atoms differ, the largest is given. An NQR line leaves out the hyperfine field of that order, which would split it.", "The remaining notes are on the crystal's structure and ground state.", "r²SCAN puts the magnetic metals Cr, Fe and Co too low in energy beside many of their compounds, so one that has been made can seem unstable, most of all where that element is among its competing phases.", "r²SCAN can give a metal moments that are too large, or that the real one lacks, and can choose the wrong order."], "caution": "Some of these results are doubtful; see the notes after them.", "values": {"sites": {"Co": {"Vzz_1e21_V_per_m2": 2.21, "asymmetry": 0.09, "isotope": "59Co", "quadrupole_coupling_size_MHz": 22.5, "highest_NQR_line_MHz": 4.81}, "Ni1": {"Vzz_1e21_V_per_m2": 1.15, "asymmetry": 0.71, "isotope": "61Ni", "quadrupole_coupling_size_MHz": 4.49, "highest_NQR_line_MHz": 2.43}, "Ni2": {"Vzz_1e21_V_per_m2": 0.7, "asymmetry": 0.44, "isotope": "61Ni", "quadrupole_coupling_size_MHz": 2.76, "highest_NQR_line_MHz": 1.42}, "Ni3": {"Vzz_1e21_V_per_m2": 0.38, "asymmetry": 0.75, "isotope": "61Ni", "quadrupole_coupling_size_MHz": 1.49, "highest_NQR_line_MHz": 0.809}, "Ir1": {"Vzz_1e21_V_per_m2": 7.85, "asymmetry": 0.35, "Vzz_axis": "along b", "isotope": "191Ir", "quadrupole_coupling_size_MHz": 155, "highest_NQR_line_MHz": 79.0}, "Ir2": {"Vzz_1e21_V_per_m2": 8.4, "asymmetry": 0.11, "Vzz_axis": "along b", "isotope": "191Ir", "quadrupole_coupling_size_MHz": 166, "highest_NQR_line_MHz": 83.0}}}, "structure": {"cell": {"a": 3.763, "b": 7.066, "c": 11.297}, "sites": [["Co", "2a", 0, 0, 0], ["Ni", "2d", 0.5, 0, 0.5], ["Ni", "4i", 0, 0, 0.3331], ["Ni", "4j", 0.5, 0, 0.1651], ["Ir", "4h", 0, 0.2485, 0.5], ["Ir", "8l", 0, 0.2507, 0.1675]], "relaxed_in": "r²SCAN", "starting_structure": "a calculated one from the Alexandria database"}, "ground_state": {"method": "r²SCAN", "program": "our DFT code", "energy_above_hull_meV_per_atom": 72, "magnetic_order": "ferrimagnetic"}, "notes_on_the_results": {"notes": ["By Löwdin's projections in our DFT code, Ir1's d orbitals hold 8.01 electrons, and dxy + dx²−y² − (dxz + dyz)/2 − dz² is −0.09, with z along the axis of Vzz; Ir2's d orbitals hold 8.00 electrons, and dxy + dx²−y² − (dxz + dyz)/2 − dz² is −0.10, with z along the axis of Vzz. These counts move charge from anions to cations, so they compare only between sites with like neighbours, and to about 0.03 electron. A positive imbalance makes Vzz more positive, but uneven p orbitals, which aren't counted, often outweigh it.", "The gradient at Ir1 and Ir2 is less sure than the known error says.", "The gradient at Ni1, Ni2 and Ni3 is less sure than the known error says. In our repeats of gradients over 0.3 × 10²¹ V/m² that passed our other checks, our DFT code's and VASP's sizes differed by over a quarter at 17 of 48 sites of Ni, against 4% of the sites of most other elements.", "At Co, Ni1, Ni2 and Ni3, a coarser mesh of k-points may change the gradient by up to a quarter, or by 0.04 × 10²¹ V/m² where it is small."]}, "run_times": {"this_property": ["Our DFT code, r²SCAN single point with electric field gradients (12 atoms, 1,296 k-points, spin-polarised): 2.5 min on 16 vCPUs (Intel Xeon).", "Our DFT code, r²SCAN single point with electric field gradients on a coarser k-mesh as a check (12 atoms, 675 k-points, spin-polarised): 34 s on 16 vCPUs (Intel Xeon).", "Our DFT code, r²SCAN single point (12 atoms, 675 k-points, spin-polarised): 1.7 min on 16 vCPUs (Intel Xeon).", "Together these used 77 vCPU-minutes."]}}